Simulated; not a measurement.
{"formula": "GeO2", "space_group": "P3_121", "property": "a dopant's or impurity's charge states, levels and formation energy", "of": {"defect": "Sn on Ge's site"}, "series": ["Guests on Ge's site in GeO2 (P3_121)", "Sn on Ge's site in different crystals"], "results": {"r²SCAN": {"method": {"name": "r²SCAN supercell at one k-point, searched from several starting structures in PBEsol, corrected for its size, and set against HSE06's band edges, with the energies of the states that are stable or nearly so from a larger supercell of 162 atoms", "program": "VASP 6.6.1 for the supercells and the alignment of the band edges, and our DFT code for the host's permittivities, gap in HSE06 and competing phases, with our own scripts for the search, the relaxations and the size correction", "known_error": "As it's run here, against 16 measured levels of s and p elements on a site (12 in Si or Ge), this method was 0.09 eV off on average, or 7% of the gap (34% at worst), where guessing mid-gap is 31% off. That passed our mark. It gave no value for 2 more. The tests of the method as it's run here weren't blind: the calculation, and our rules for which values count, were refined after results on those cases had been seen, though nothing was fitted to them. Localised holes have come out as much as 0.8 eV too deep, which for Zn in Ga₂O₃ was 108% of the measured depth. Formation energies were checked only for 8 interstitial 3d metals in Si, and were 0.43 eV (16%) from measured ones on average, and mostly too low.", "formation_energies": "They are VASP's, all raised by 0.03 eV, which is our DFT code's difference from it on single points at a charge of 0, each with its own elements. That is because VASP's PAW files here are lighter."}, "values": {"host_band_gap_in_HSE06_eV": 5.49, "stable_charges": [1, 0], "transition_levels": [{"charges": "+1/0", "rests_on": "the carrier's orbital in the distorted cell without it, which avoids self-interaction", "above_valence_band_eV": 0.98, "below_conduction_band_eV": 4.51, "kind": "hole localised at the defect"}], "formation_energy_with_fermi_level_at_valence_band_top_eV": {"+2": 0.41, "+1": 0.28, "0": 1.26}, "formation_energy_with_fermi_level_in_mid_gap_eV": 1.26, "growth_for_these_energies": {"favours_the_defect": "most", "chemical_potentials_from_elements_at_0_K_eV": {"Sn": -0.33, "Ge": 0.0}, "in_equilibrium_with": ["solid SnO₂ from the Materials Project"]}, "unpaired_electrons": {"+1": 1, "0": 0}, "capture_of_a_carrier": {"charge_before": 1, "captures": "electron", "zero_phonon_line_eV": 4.51, "relaxation_energy_eV": 1.33, "mean_phonon_energy_meV": 52, "huang_rhys_factor": 25.4, "emission_peak_if_radiative_eV": 3.17, "emission_width_at_300_K_eV": 0.71}}, "bader_charges": {"method": "Bader's partition of r²SCAN's density in our DFT code, on VASP's structures and spins, in units of e. They are usually much smaller than formal charges.", "by_the_cell's_charge": {"0": {"guest": 2.53, "atom_that_it_replaces": 2.53, "nearest_neighbours": [{"element": "O", "count": 4, "mean_charge": -1.25, "in_the_perfect_crystal": -1.27}]}}}, "second_code": {"method": "Our DFT code repeated the stable states in r²SCAN as single points on VASP's structures and spins, with its own PAW files and its own energies of the elements. It then searched each for a lower electronic state, with the spin free and the atoms held. The structures, the band edges, any change in a larger supercell and any hydrogen-like estimate are taken from the first calculation, so those aren't checked. For a localised carrier only the closed shell at its structure was repeated, since its energy is taken from that.", "levels_above_valence_band": {"(+1/0)": {"VASP_eV": 0.98, "dft_eV": 0.91, "difference_as_percent_of_the_gap": -1.2}}, "formation_energy_from_the_elements_in_mid_gap": {"VASP_eV": 0.9, "dft_eV": 0.93, "difference_as_percent": 3.4}, "search_by_charge": {"0": "It found no state more than 0.05 eV lower."}}}, "HSE06": {"method": {"name": "HSE06 supercell at one k-point, with the atoms relaxed from where r²SCAN left them after a search in PBEsol, and corrected for its size, with r²SCAN's changes of energy in a larger supercell of 162 atoms", "program": "Our DFT code, after the semilocal runs in VASP 6.6.1, with our own scripts for the search, the relaxations and the size correction", "known_error": "As it's run here, against 18 measured levels of s and p elements on a site (13 in Si or Ge), this method was 0.08 eV off on average, or 9% of the gap (36% at worst), and mostly too high, where guessing mid-gap is 32% off. That passed our mark. The tests of the method as it's run here weren't blind: the calculation, and our rules for which values count, were refined after results on those cases had been seen, though nothing was fitted to them. It usually binds a localised hole less deeply than the study in r²SCAN does."}, "values": {"host_band_gap_eV": 5.59, "stable_charges": [2, 0], "transition_levels": [{"charges": "+2/0", "above_valence_band_eV": 0.38, "below_conduction_band_eV": 5.21}], "further_charges_may_be_stable": true}}, "DD-RSH-CAM": {"method": {"name": "DD-RSH-CAM supercell at one k-point, with the atoms relaxed from where r²SCAN left them after a search in PBEsol, and corrected for its size, with r²SCAN's changes of energy in a larger supercell of 162 atoms", "program": "Our DFT code, after the semilocal runs in VASP 6.6.1, with our own scripts for the search, the relaxations and the size correction", "known_error": "As it's run here, against 16 measured levels of s and p elements on a site (13 in Si or Ge), this method was 0.10 eV off on average, or 10% of the gap (42% at worst), and mostly too high, where guessing mid-gap is 31% off. That passed our mark. It gave no value for 2 more. The tests of the method as it's run here weren't blind: the calculation, and our rules for which values count, were refined after results on those cases had been seen, though nothing was fitted to them. Localised holes have come out over 1 eV too deep, which for Li in MgO is over 150% of the measured depth."}, "values": {"host_band_gap_eV": 8.38, "stable_charges": [1, 0], "further_charges_may_be_stable": true, "transition_levels": [{"charges": "+1/0", "above_valence_band_eV": 2.03, "below_conduction_band_eV": 6.34}], "capture_of_a_carrier": {"charge_before": 1, "captures": "electron", "zero_phonon_line_eV": 6.34, "relaxation_energy_eV": 1.87, "mean_phonon_energy_meV": 54, "huang_rhys_factor": 34.9, "classical_barrier_to_nonradiative_capture_eV": 2.68, "emission_peak_if_radiative_eV": 4.47, "emission_width_at_300_K_eV": 0.85}}}}, "formation_energy_from_the_elements_in_mid_gap": {"about": "The guest comes from its element at 0 K, and any atom that it replaces returns to its own, so no compound limits their chemical potentials. The Fermi level is in the middle of HSE06's gap, and each method has its own lowest charge there. The elements have r²SCAN's structures and magnetic orders in each method, but for weak moments and moves worth under 0.05 eV, and any change that r²SCAN found in a larger supercell is added in each. Unless it's noted otherwise, the r²SCAN and rev-vdW-DF2 values are VASP's, shifted by our DFT code's difference from it on single points in r²SCAN. The HSE06 value comes from the same code and supercells as its levels, with no dispersion forces. The rev-vdW-DF2 value comes from single points in VASP on r²SCAN's structures and spins, at each charge within 0.5 eV of the lowest in r²SCAN. HSE06's and rev-vdW-DF2's formation energies haven't been checked against measurements.", "r²SCAN": {"program": "VASP, shifted towards our DFT code", "charge": 0, "energy_eV": 0.93}, "HSE06": {"program": "our DFT code", "charge": 0, "energy_eV": 1.2, "by_charge_with_fermi_level_at_valence_band_top_eV": {"+2": 0.44, "0": 1.2}}, "rev-vdW-DF2": {"program": "VASP, shifted towards our DFT code", "charge": 0, "energy_eV": 0.79}, "agreement": {"on_the_sign": "they agree", "spread_eV": 0.41, "spread_as_percent_of_the_mean_size": 42}}, "explaining_quantities": {"about": "These are for the first supercell, and the charges that came out stable, except those whose energy is only an estimate. Each functional relaxes from the last one's structure, and stops once it's predicted to gain under 8 meV more (16 in r²SCAN, after its first step), so distances may be a few hundredths of an Å off its own minimum, or still the last one's. One k-point can split bonds that should be equal, by as much as 6% for a soft centre in a narrow gap, and so a splitting of that size doesn't show a real distortion. A guest's move off its site may be false too. Orbitals are Kohn–Sham ones at the supercell's one k-point, which misses the band edges, and count from that functional's own valence-band top with no correction for the cell's charge, so they aren't transition levels. The nearest atoms needn't all be bonded.", "host_band_edges_on_r²SCAN's_structure_with_the_mean_potentials_aligned": {"r²SCAN": {"valence_band_top_eV": 0.0, "conduction_band_bottom_eV": 4.24}, "HSE06": {"valence_band_top_eV": -0.88, "conduction_band_bottom_eV": 4.61}}, "host_static_permittivity_in_r²SCAN_principal_values": [5.9, 5.9, 6.0], "r²SCAN": {"moments_and_shares": "within VASP's atomic spheres", "nearest_atoms_of_the_replaced_atom_Å": {"O": [1.76, 1.76, 1.77, 1.77]}, "by_charge": {"+1": {"nearest_atoms_Å": {"O": [1.9, 1.91, 1.92, 2.12]}, "guest_off_its_site_Å": 0.35, "largest_move_of_a_host_atom_Å": 0.32, "percent_of_the_trapped_carrier_on_the_guest": 1}, "0": {"nearest_atoms_Å": {"O": [1.94, 1.94, 1.95, 1.95]}, "guest_off_its_site_Å": 0.07, "largest_move_of_a_host_atom_Å": 0.23, "the_cell's_moment_μB": 0, "highest_filled_orbital": {"eV": 0.11, "percent_on_the_guest": 1}, "lowest_empty_orbital": {"eV": 4.43, "percent_on_the_guest": 8}}}}, "HSE06": {"moments_and_shares": "Hirshfeld's and Voronoi's, in our DFT code", "nearest_atoms_of_the_replaced_atom_Å": {"O": [1.74, 1.74, 1.74, 1.74]}, "by_charge": {"+2": {"nearest_atoms_Å": {"O": [1.9, 1.92, 2.24]}, "guest_off_its_site_Å": 0.41, "largest_move_of_a_host_atom_Å": 1.38, "the_cell's_moment_μB": 0, "highest_filled_orbital": {"eV": 0.17, "percent_on_the_guest": 0}, "lowest_empty_orbital": {"eV": 5.17, "percent_on_the_guest": 21}}, "0": {"nearest_atoms_Å": {"O": [1.92, 1.92, 1.93, 1.93]}, "guest_off_its_site_Å": 0.06, "largest_move_of_a_host_atom_Å": 0.23, "the_cell's_moment_μB": 0, "highest_filled_orbital": {"eV": 0.03, "percent_on_the_guest": 0}, "lowest_empty_orbital": {"eV": 5.96, "percent_on_the_guest": 8}}}}, "DD-RSH-CAM": {"moments_and_shares": "Hirshfeld's and Voronoi's, in our DFT code", "nearest_atoms_of_the_replaced_atom_Å": {"O": [1.71, 1.71, 1.72, 1.72]}, "by_charge": {"+2": {"is_settled": false, "nearest_atoms_Å": {"O": [1.87, 1.88, 1.9, 2.15]}, "guest_off_its_site_Å": 0.33, "largest_move_of_a_host_atom_Å": 1.43, "the_cell's_moment_μB": 0, "highest_filled_orbital": {"eV": 0.1, "percent_on_the_guest": 0}, "lowest_empty_orbital": {"eV": 7.88, "percent_on_the_guest": 23}}, "+1": {"nearest_atoms_Å": {"O": [1.87, 1.87, 1.88, 2.13]}, "guest_off_its_site_Å": 0.37, "largest_move_of_a_host_atom_Å": 0.32, "the_cell's_moment_μB": 1, "moment_on_the_guest_μB": 0.01, "highest_filled_orbital": {"eV": -0.05, "percent_on_the_guest": 0}, "lowest_empty_orbital": {"eV": 5.26, "percent_on_the_guest": 2}}, "0": {"nearest_atoms_Å": {"O": [1.91, 1.91]}, "guest_off_its_site_Å": 0.06, "largest_move_of_a_host_atom_Å": 0.22, "the_cell's_moment_μB": 0, "highest_filled_orbital": {"eV": 0.01, "percent_on_the_guest": 1}, "lowest_empty_orbital": {"eV": 8.76, "percent_on_the_guest": 8}}}}}, "structure": {"host": {"relaxed_in": "r²SCAN", "relaxed_by": "our DFT code", "cell": {"a": 4.988, "c": 5.674}, "sites": [["Ge", "3a", 0.4511, 0, "1/3"], ["O", "6c", 0.093, 0.6968, 0.4232]], "starting_structure": "a measured one from the Crystallography Open Database"}, "defect_in_r²SCAN": {"supercell_vectors_Å": [[-4.988, -8.639, 0.0], [-9.975, 0.0, 0.0], [0.0, 0.0, -11.349]], "the_16_nearest_atoms_from_the_guest_by_charge_Å": {"+1": [["O", -1.03, 1.35, -0.84], ["O", -0.96, -1.61, 0.36], ["O", 1.43, 0.2, 1.26], ["O", 1.27, -0.54, -1.6], ["O", -1.34, 1.57, 2.08], ["Ge", 2.01, 1.81, 1.74], ["Ge", -0.66, -2.65, 1.77], ["O", 1.72, 2.77, 0.27], ["Ge", -0.67, 2.41, -2.22], ["O", -1.4, -1.84, -2.54], ["O", 1.71, -3.05, -0.67], ["Ge", 1.96, -2.17, -2.16], ["O", 1.05, -2.78, 2.17], ["O", 1.04, 2.52, -2.59], ["O", -3.66, 0.26, 1.17], ["Ge", -3.06, 1.83, 1.67]], "0": [["O", -1.14, -1.47, 0.55], ["O", -1.15, 1.47, -0.55], ["O", 1.15, 0.32, 1.54], ["O", 1.14, -0.33, -1.55], ["Ge", 1.77, 1.91, 1.96], ["Ge", 1.76, -1.92, -1.96], ["Ge", -0.85, 2.49, -1.95], ["Ge", -0.85, -2.5, 1.95], ["O", -1.57, 1.72, 2.33], ["O", 1.52, 2.9, 0.5], ["O", -1.58, -1.73, -2.34], ["O", 1.52, -2.9, -0.5], ["O", 0.85, 2.65, -2.38], ["O", 0.86, -2.66, 2.38], ["O", -1.61, 1.76, -3.37], ["O", -3.87, 0.39, 1.39]]}}}, "notes": {"on all the methods": ["Charges from +2 to −2 were calculated, in a supercell of 72 atoms whose images lie 10.0 Å apart. There, at one mean-value k-point, away from Γ, VASP relaxed 46 defect structures with PBEsol, and then, with r²SCAN, the best at each charge that the defect held. A relaxation stops, often at its first step in the second functional, once it is predicted to gain under 4 meV more in the first or 8 meV in the second (16 after its first step), and that gain is counted. One that runs out of steps may have up to 50 meV left. The size correction (after Kumagai and Oba) uses a static permittivity of 5.9 to 6.0 by axis. Of the structures in PBEsol, 4 began from random distortions, at a charge of 0. Where PBEsol left other forms near the best there, the lowest few were relaxed in r²SCAN too. Next, two in PBEsol began from the best structure of a nearby charge. Last, at +2, 16 in PBEsol began with two of the host's O atoms joined, which led to a lower state at a charge of +2. That stage, with its finds carried to nearby charges, lowered the first supercell's own state by 0.93 eV at +2.", "An electron that might trap itself beside it wasn't sought.", "Only the nearest neighbours are listed, so longer bonds may be left out.", "Every value leaves out spin–orbit coupling, which in r²SCAN hardly changes the host's gap.", "The host was relaxed with its symmetry kept. On a coarser k-mesh that both codes took, VASP's gap with the supercell's PAW files differs from our DFT code's in HSE06 by −0.032 eV (−0.6%), and in DD-RSH-CAM by −0.039 eV (−0.5%).", "DD-RSH-CAM's share of exact exchange comes from the electronic permittivity in r²SCAN, and wasn't made self-consistent. Fitted to the screening in the random-phase approximation on r²SCAN's bands, its inverse range is 1.37 Å⁻¹.", "The search can still miss a lower structure. In 91 settled defects of a random sample, twelve further random starting structures at each charge that they held lowered the least energy at some Fermi level by over 0.1 eV in 11, in r²SCAN's first supercell. The median of those falls was 0.4 eV (17% of the gap), and the largest 1.9 eV. Counting unstable charges too, 27 of 424 states fell by over 0.1 eV. This record's values include no such further random structures.", "To scale any error here, 0.1 eV is 1.8% of this crystal's gap in HSE06. The tests and other runs of ours that the methods' notes cite mostly used earlier builds of the programs."], "on r²SCAN": ["Aligned by the mean electrostatic potential, HSE06's valence-band top lies 0.88 eV below r²SCAN's, and its conduction-band bottom 0.37 eV above r²SCAN's, whose gap is 4.24 eV with the supercell's settings. Unless it is said below, a deep level stays put while those edges move, so its depth changes by that edge's shift.", "With r²SCAN, VASP also relaxed the states that are stable or nearly so in a larger supercell, of 162 atoms whose images lie 14.3 Å apart, and corrected them likewise. That changed their energies by +0.29 eV at +2, 0.00 eV at +1 with the hole trapped and −0.01 eV at 0. The results include those changes, while the structures and the relaxation that follows a capture are the first cell's. Any other charge takes the change of the nearest one that was repeated without a trapped carrier. Counting from the valence-band top, the first cell alone gave (+2/+1) unsettled at 0.16 eV; (+1/0) at 0.99 eV.", "At the level (+1/0) the hole is localised on a single O (one with 1 Ge and 1 Sn neighbours). Its energy is taken from the orbital that it empties, in the distorted cell with that orbital filled, since r²SCAN would spread it out, and moves with the valence-band top from r²SCAN to HSE06.", "At a charge of 0, it has 4 O at 1.95 Å, where Ge had 4 O at 1.75 Å. At a charge of +1 the defect has the localised hole. 85% of its orbital is on one O. The O's bond to Ge, of 1.75 Å, lengthens by 0.11 Å, and its bond to Sn, of 1.95 Å, lengthens by 0.16 Å. The angle between those two bonds opens from 123° to 132°.", "At a charge of +2 it or the atoms near it can rearrange, but the best such structure that was found misses being stable by 0.13 eV where it comes nearest: it has 3 O at 1.91 to 1.95 Å, where Ge had 4 O at 1.75 Å (of which 1 O is now 2.38 Å away), and lies 0.7 Å off the site, and one Ge atom has moved 1.3 Å off its site, and two O have formed a bond of 1.54 Å.", "At a charge of +1 the defect can capture an electron from the conduction-band bottom, which frees 4.51 eV. The atoms then move, by 3.9 amu^½ Å in mass-weighted distance, and give 1.33 eV to phonons, so the emission peaks at 3.17 eV. Of that relaxation, 0.32 eV is the correction for the cell's size, mostly for the ions' polarisation beyond it. The motion and its forces are only those within the cell. By the forces that set off that motion, the phonons' mean energy is 52 meV, and so the Huang–Rhys factor is 25. That makes the band 0.62 eV wide at half its height in the cold, and 0.71 eV at 300 K. The two states' parabolas cross 1.9 eV up, which is the classical barrier to capture without light. Any error in HSE06's gap passes into these energies. Stiff modes rule the phonons' mean energy, so the Huang–Rhys factor is a lower bound. In our tests of an earlier version of this method in GaN, emission peaks were 0.15 to 0.9 eV too low, or 4 to 26% of its gap.", "By this method a hole also traps itself in the perfect crystal, by 0.81 eV, so no more than the rest of its depth binds it to the defect.", "O₂ is taken as no richer than at 1000 K and 1 bar, and all else is at 0 K.", "HSE06 often makes so wide a gap too narrow, by a few tenths of an eV or, in the widest, by over 2 eV, so levels may lie further from one edge or both than is given, and one just inside the true gap may be missed. The edges' error also passes into the formation energies of charged states, and of those with a shallow or localised carrier.", "The chemical potentials rest on energies at 0 K in r²SCAN, by our DFT code, of the elements, the host and any competing phases, each relaxed within its symmetry and searched for lower magnetic states in small cells. Those phases were picked from lists of known and predicted crystals by earlier calculations and learned potentials' estimates, so one may have been missed. Unmeasured cells that seem to be only the host with a little of the guest weren't counted.", "The formation energy depends only on the difference between the two chemical potentials, and other pairs may give the same."], "on HSE06": ["Our DFT code then relaxed the perfect cell and four of the defect's structures in HSE06, on the same lattice. The perfect cell's atoms moved by up to 0.06 Å, which gained 0.86 eV, and the defect's structures were given the same moves beforehand. The valence-band top and the gap of 5.58 eV are HSE06's by our DFT code for the crystal's own cell, whose atoms were relaxed likewise, but on a k-mesh and with its symmetry kept. That widened the gap by 0.10 eV.", "At each structure's end our DFT code searched for a lower electronic state, with the net spin free. The atoms were held in that search, so it can miss a state that is lower only once they have moved. For the states that count it found none more than 0.03 eV lower.", "With r²SCAN, VASP also relaxed the states that are stable or nearly so in a larger supercell, of 162 atoms whose images lie 14.3 Å apart, and corrected them likewise. That changed their energies by +0.29 eV at +2, 0.00 eV at +1 and −0.01 eV at 0. HSE06 wasn't run in that cell, and its energies at those charges are given the same changes. Any other charge takes the change of the nearest one that was repeated without a trapped carrier. Where its own hole is spread and not trapped, that state takes the change of the one without it.", "As the Fermi level rises through the gap, the defect's charge goes from +2 to 0. (+2/0) lies 0.38 eV above the valence-band top and 5.21 eV below the conduction-band bottom. It takes more than one electron at once (negative U), and there the charge +1 lies 0.15 eV higher. No negative state was found to be stable in the gap.", "Counting from the valence-band top, the study from r²SCAN's energies, in HSE06's gap of 5.49 eV on r²SCAN's structure, has (+1/0) at 0.98 eV. That study's energy at a charge of +1 isn't plain r²SCAN's, whose self-interaction tends to spread a carrier. The trapped hole's energy is taken from its orbital, as calculated in the same structure without that carrier.", "At a charge of 0, it has 4 O at 1.92 Å, where Ge had 4 O at 1.72 Å.", "The defect's own relaxation in HSE06 gained 0.45 eV at +2, 0.04 eV at +1 and 0.01 eV at 0. With self-interaction taken out, the study in r²SCAN traps a hole 0.98 eV from the valence-band top, at a charge of +1. Methods can differ by half an eV or more on such a carrier, even on one structure.", "The following capture's numbers are only for information, and aren't settled, since one of its two states isn't counted as stable. At a charge of +2 the defect can capture an electron from the conduction-band bottom, which frees 5.06 eV. The atoms then move, by 16.4 amu^½ Å in mass-weighted distance, and give 3.89 eV to phonons, so the emission peaks at 1.17 eV. Of that relaxation, 0.17 eV is the correction for the cell's size, mostly for the ions' polarisation beyond it. The motion and its forces are only those within the cell. Any error in HSE06's gap passes into these energies. So this capture's relaxation may include a step from one well to another, which one pair of parabolas doesn't describe, and no phonon energy, Huang–Rhys factor, barrier or width is given. This capture is at the level (+2/+1), 0.53 eV above the valence-band top and 5.06 eV below the conduction-band bottom. That isn't among the levels above, since the state at a charge of +1 misses being stable by 0.15 eV where it comes nearest.", "At a charge of +2 even the tetrahedra far from the defect turn, though they keep their bonds, so the energy there depends more than usual on the cell's size.", "In the study in r²SCAN, the last hole at a charge of +2 is bound hardly more deeply, if at all, than one that traps itself in the perfect crystal, which gains 0.81 eV with its self-interaction avoided. So it may belong or pass to the host, and that charge may not be stable. HSE06 often makes so wide a gap too narrow, by a few tenths of an eV or, in the widest, by over 2 eV, so levels may lie further from one edge or both than is given, and one just inside the true gap may be missed.", "The search didn't go past a charge of +2, at which two O are bonded to each other. Such a state can often take a further hole, so a higher charge may be stable.", "At a charge of +2, some of the holes are in a bond between the host's own O atoms. In HSE06 the lowest such bond that we found in the perfect crystal, calculated likewise, has its own level (+2/0) 0.27 eV above the valence-band top. To move two of the defect's holes into one far away would cost 0.23 eV at +2.", "This Sn has no valence electron left to give once the defect's charge is 0, so at +2 the further holes are on the host's atoms."], "on DD-RSH-CAM": ["Our DFT code then relaxed the perfect cell and four of the defect's structures in DD-RSH-CAM, on the same lattice. The perfect cell's atoms moved by up to 0.12 Å, which gained 3.44 eV, and the defect's structures were given the same moves beforehand. The valence-band top and the gap of 8.38 eV are DD-RSH-CAM's by our DFT code for the crystal's own cell, whose atoms were relaxed likewise, but on a k-mesh and with its symmetry kept. That widened the gap by 0.43 eV. DD-RSH-CAM's share of exact exchange falls from 100% at short range to 34% at long range, which is the inverse of the crystal's electronic permittivity, and is half way between at 0.3 Å.", "At a charge of +2, some of the holes are in a bond between the host's own O atoms. In DD-RSH-CAM the lowest such bond that we found in the perfect crystal, calculated likewise, has its own level (+2/0) 1.80 eV above the valence-band top. The defect's state in DD-RSH-CAM lies only 0.12 eV lower than it would with such holes in such bonds far away, so they are taken as the host's, and that method counts no charge from +2 up. Whether a charge more positive than +1 is stable isn't known.", "At each structure's end our DFT code searched for a lower electronic state, with the net spin free. The atoms were held in that search, so it can miss a state that is lower only once they have moved. For the states that count it found none more than 0.03 eV lower.", "With r²SCAN, VASP also relaxed the states that are stable or nearly so in a larger supercell, of 162 atoms whose images lie 14.3 Å apart, and corrected them likewise. That changed their energies by +0.29 eV at +2, 0.00 eV at +1 and −0.01 eV at 0. DD-RSH-CAM wasn't run in that cell, and its energies at those charges are given the same changes. Any other charge takes the change of the nearest one that was repeated without a trapped carrier. Where its own hole is spread and not trapped, that state takes the change of the one without it.", "As the Fermi level rises through the gap, the defect's charge seems to go from +2 to +1, then 0. (+2/+1) isn't settled, and came out 1.68 eV above the valence-band top and 6.69 eV below the conduction-band bottom. (+1/0) lies 2.03 eV above the valence-band top and 6.34 eV below the conduction-band bottom. No negative state was found to be stable in the gap.", "Counting from the valence-band top, the study from r²SCAN's energies, in HSE06's gap of 5.5 eV, has (+1/0) at 0.98 eV. That puts (+1/0) 4.51 eV below HSE06's conduction-band bottom. That study's energy at a charge of +1 isn't plain r²SCAN's, whose self-interaction tends to spread a carrier. The trapped hole's energy is taken from its orbital, as calculated in the same structure without that carrier.", "At a charge of 0, it has 4 O at 1.90 Å, where Ge had 4 O at 1.70 Å. At a charge of +1, with one unpaired electron and 92% of the atoms' spin on one O, it has 4 O at 1.87 to 2.13 Å, where Ge had 4 O at 1.70 Å, and lies 0.4 Å off the site. At a charge of +2, it has 4 O at 1.87 to 2.15 Å, where Ge had 4 O at 1.70 Å, and lies 0.3 Å off the site, and one Ge atom has moved 1.4 Å off its site, and two O have formed a bond of 1.42 Å.", "The defect's own relaxation in DD-RSH-CAM gained 1.37 eV at +2, 0.09 eV at +1 and 0.02 eV at 0. With self-interaction taken out, the study in r²SCAN traps a hole 0.98 eV from the valence-band top, at a charge of +1. Methods can differ by half an eV or more on such a carrier, even on one structure.", "At a charge of +1 the defect can capture an electron from the conduction-band bottom, which frees 6.34 eV. The atoms then move, by 4.2 amu^½ Å in mass-weighted distance, and give 1.87 eV to phonons, so the emission peaks at 4.47 eV. Of that relaxation, 0.34 eV is the correction for the cell's size, mostly for the ions' polarisation beyond it. The motion and its forces are only those within the cell. By the forces that set off that motion, the phonons' mean energy is 54 meV, and so the Huang–Rhys factor is 35. That makes the band 0.75 eV wide at half its height in the cold, and 0.85 eV at 300 K. The two states' parabolas cross 2.7 eV up, which is the classical barrier to capture without light. Any error in DD-RSH-CAM's gap passes into these energies. Stiff modes rule the phonons' mean energy, so the Huang–Rhys factor is a lower bound. This hybrid's light, as it's calculated here, wasn't checked against measurement.", "At a charge of +2 even the tetrahedra far from the defect turn, though they keep their bonds, so the energy there depends more than usual on the cell's size.", "In our tests on oxides of Zn, Cd or main-group metals, DD-RSH-CAM's gap was usually wider than the measured one, in nine of them by 0.7 eV on average. So this gap may be too wide, and levels may lie nearer one edge or both than is given.", "The search can miss holes that are trapped on separate anions, and the hybrid was given a further start for them only where its notes say so, on one choice of atoms. So a state with several holes may lie lower than any here, by some tenths of an eV or more, which would move or add levels on the valence band's side.", "This Sn has no valence electron left to give once the defect's charge is 0, so at +2 the further holes are on the host's atoms."]}, "run_times": ["HSE06 single point, with a search for lower states, in our DFT code, 2 runs (72 atoms): 205 to 400 s each on 8 vCPUs (AMD EPYC, Intel Xeon).", "HSE06 relaxation, with a search for lower states, in our DFT code, 6 runs (72 atoms): 194 to 3,977 s each on 8 vCPUs (AMD EPYC, Intel Xeon).", "HSE06 band edges of the host in our DFT code (9 atoms): 13 s on 16 vCPUs (AMD EPYC).", "HSE06 relaxation of the host's own cell in our DFT code (9 atoms): 27 s on 8 vCPUs (AMD EPYC).", "HSE06 band edges of the host in our DFT code (9 atoms): 71 s on 8 vCPUs (Intel Xeon).", "DD-RSH-CAM single point, with a search for lower states, in our DFT code, 2 runs (72 atoms): 363 to 401 s each on 8 vCPUs (AMD EPYC, Intel Xeon).", "DD-RSH-CAM relaxation, with a search for lower states, in our DFT code, 6 runs (72 atoms): 320 to 2,465 s each on 8 vCPUs (AMD EPYC, Intel Xeon).", "DD-RSH-CAM band edges of the host in our DFT code (9 atoms): 24 s on 16 vCPUs (AMD EPYC).", "DD-RSH-CAM relaxation of the host's own cell in our DFT code (9 atoms): 123 s on 8 vCPUs (Intel Xeon).", "DD-RSH-CAM band edges of the host in our DFT code (9 atoms): 52 s on 8 vCPUs (Intel Xeon).", "HSE06 single point of a reference in our DFT code, 2 runs (2 atoms): 20 to 22 s each on 8 vCPUs (AMD EPYC).", "r²SCAN single point, with a search for lower states, in our DFT code, 3 runs (72 atoms): 39 to 119 s each on 8 vCPUs (AMD EPYC, Intel Xeon).", "r²SCAN single point of a reference in our DFT code, 2 runs (2 atoms): 3 to 4 s each on 8 vCPUs (AMD EPYC)."]}